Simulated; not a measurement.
{"step": "NH3* + I* → NH2* + HI*", "face": "MnP-type RhSi(011)", "about": "Part of a network of reactions for the thermal atomic layer deposition of RhSi on itself. The slab was cut from the crystal at rev-vdW-DF2's lattice (a = 5.570, b = 3.107, c = 6.393 Å), and is 7.0 Å thick, with its lowest 50% of atoms held and Si outermost. In rev-vdW-DF2 it had the lowest surface energy of 38 endings of 9 low-index faces that aren't polar, each in its smallest cell, at chemical potentials midway between those of the film's equilibria with its two neighbouring solids. In rev-vdW-DF2's tests of this slab with Cl, CO and an adatom, a finer k-mesh than the energies' moved an energy of adsorption by up to 0.02 eV (1.2%), and more held layers by 0.05 eV (3.8%), where the percentages are of those energies' mean size. The film is taken to be this form of the crystal, though it may grow in another, or be amorphous.", "method": "Plane-wave PAW DFT in our DFT code. rev-vdW-DF2 made the structures and vibrations, from starts that learned potentials proposed, and r²SCAN+rVV10, optB88-vdW and RPBE are single points on those structures. optB88-vdW is close kin to rev-vdW-DF2, so their agreement shows little, and RPBE has no dispersion, so it binds large fragments too weakly. A star marks what is adsorbed. Each fragment is alone in its cell on a clean face, where a film that grows is crowded and rough. Energies are electronic, with no zero-point energy unless they say so. The slab is Rh48Si48, with its lowest 48 atoms held, in a cell of 1.58 nm² by 25 Å, with a dipole correction. Its k-mesh is 2×2 shifted for structures and 2×2 shifted for energies, which are extrapolated from a Gaussian smearing of 0.2 eV. Each energy had a search for lower electronic states. rev-vdW-DF2's also tested for a magnet, and the other methods have spin only where it found one. Wavenumbers are with the slab held still, so by the reduced mass the stretch of a bond to one of its atoms is too low, by up to about half where that atom is much the lighter. Reactants and products are each at their lowest found, and apart, from runs that aren't among those timed here. Atoms count as bonded within 1.22 times the sum of their covalent radii plus 0.1 Å, and hollows of different stacking aren't told apart.", "search": "The learned potential PET-MAD began 18 scans and 40 guesses with the bonds half made, and refined the lowest, which it also tried at 24 other places. Another learned potential climbed from 32 copies of the lowest tops. DFT tried 1 of the lowest paths, and a lower one may exist. Moves between sites and conformers are taken to be faster than the step. One calculator jumped between all these structures, which is the likely cause of any warning on its trajectory's energy.", "known_errors": ["Against 15 barriers of small molecules on Ru, Rh, Ir and NiAl, derived from measurements (three are those of functionals that match molecular beams, one of them RPBE), the mean absolute error was 0.41 eV (46% of the mean size) in rev-vdW-DF2, 0.50 (55%) in r²SCAN+rVV10, 0.35 (39%) in optB88-vdW and 0.16 (18%) in RPBE. On average rev-vdW-DF2 put the 7 from the gas 0.56 eV (77%) too low, the 5 splittings on the surface 0.29 eV (31%) too low and the 3 recombinations 0.28 eV (22%) too high. In rev-vdW-DF2, 29 differences between them of over 0.2 eV (0.87 on average) were 58% off, and 86% had the right sign. So rev-vdW-DF2 missed our pass mark (0.2 eV and 25%, with differences under 50% off and 85% right in sign). RPBE met it. Trends between faces are barely tested. No measured case had a halogen, a precursor or a large ligand, or was on Mo or a silicide.", "A random 162 steps were searched again on PET-MAD alone, about three times as hard and from another seed. In rev-vdW-DF2 its top was over 0.1 eV lower (about 14% of a typical barrier) in 24, and that much higher in 11. Only 10 of the lower ones were converged saddles that lead to the products, and those were at most 0.5 eV lower.", "As a test of the program alone, VASP made r²SCAN+rVV10 single points on the same structures for 1099 steps of smaller fragments without spin. Its barriers differed from our DFT code's by a mean 0.004 eV (0.6% of their mean size), and by at most 0.03."], "outcome": "The top is a saddle that was converged on DFT's forces, with a negative curvature along its mode. DFT relaxations from its two sides gave the structures before and after it. Those could stop at 0.05 eV/Å, so either may be a shelf and no true minimum.", "top_above_the_reactants_eV": {"rev-vdW-DF2": 1.44, "r²SCAN+rVV10": 1.51, "optB88-vdW": 1.33, "RPBE": 1.22, "range": "0.29 eV, 21% of their mean size (0.18 eV without RPBE)"}, "reaction_energy_eV": {"rev-vdW-DF2": 1.24, "r²SCAN+rVV10": 1.31, "optB88-vdW": 1.15, "RPBE": 1.11, "range": "0.20 eV, 17% of their mean size (0.16 eV without RPBE)", "signs": "agree"}, "rates": {"about": "By transition-state theory, at kT/h over the highest in free energy of the top and the two sides, with no tunnelling, diffusion or count of equivalent paths. Where two fragments meet, a constant is per site, and is to be multiplied by both coverages. The adsorbate's atoms vibrate harmonically on a rigid slab, with imaginary modes and those under 50 cm⁻¹ raised to that, which understates the entropy of what is loosely bound.", "°C": [200, 300, 400], "forward": {"rev-vdW-DF2_zero_point_change_to_the_top_eV": -0.22, "rev-vdW-DF2_prefactor_over_the_top_at_300_°C_per_s": "2.2e+13", "log10_rate_constant_per_s": {"rev-vdW-DF2": [0.2, 2.6, 4.3], "r²SCAN+rVV10": [-0.5, 2.0, 3.8], "optB88-vdW": [1.4, 3.6, 5.1], "RPBE": [2.6, 4.6, 6.0], "range": [3.1, 2.6, 2.2], "range_without_RPBE": [1.9, 1.6, 1.3]}}, "backward": {"rev-vdW-DF2_zero_point_change_to_the_top_eV": -0.02, "rev-vdW-DF2_prefactor_over_the_top_at_300_°C_per_s": "9.3e+12", "log10_rate_constant_per_s": {"rev-vdW-DF2": [11.0, 11.4, 11.6], "r²SCAN+rVV10": [11.1, 11.4, 11.7], "optB88-vdW": [11.2, 11.5, 11.8], "RPBE": [11.9, 12.2, 12.3], "range": [0.9, 0.8, 0.7], "range_without_RPBE": [0.2, 0.1, 0.2]}}}, "in_rev-vdW-DF2": {"apart": {"NH3*": "N to 1 Si", "I*": "I to 2 Rh and 1 Si", "HI*": "I to 1 Rh", "NH2*": "N to 1 Si"}, "along_the_path": {"before": {"eV_against_the_top_on_the_structures_mesh": -1.5, "parting_N1–H4_Å": 1.03, "forming_H4–I5_Å": 3.99, "bonded": "N to 1 Si; I to 1 Si"}, "top": {"eV_against_the_top_on_the_structures_mesh": 0.0, "parting_N1–H4_Å": 3.17, "forming_H4–I5_Å": 1.65, "bonded": "N to 1 Si; I to 1 Rh"}, "after": {"eV_against_the_top_on_the_structures_mesh": -0.02, "parting_N1–H4_Å": 4.5, "forming_H4–I5_Å": 1.65, "bonded": "N to 1 Si"}}, "at_the_top": {"bonds_to_the_slab_Å": {"N1–Si(s)": [1.72], "I5–Rh(s)": [3.2]}, "own_bonds_Å": {"N1–H2": 1.02, "N1–H3": 1.02, "H4–I5": 1.65}, "bader_charge_e": -0.7, "bader_charges_e": {"N1": -1.48, "H2": 0.38, "H3": 0.38, "H4": -0.07, "I5": 0.09}, "work_function_eV": {"clean": 4.84, "with_it": 4.5}, "d_band_centre_of_the_bonded_atoms_when_clean_eV": -2.07, "largest_move_of_a_slab_atom_Å": 0.25, "wavenumbers_cm-1": "80i 20 36 58 128 137 143 266 293 651 744 1498 2088 3440 3549", "structure_Å": "N1 0.00 0.00 1.97; H2 0.40 0.77 2.50; H3 -0.52 -0.66 2.54; H4 2.54 -0.64 3.76; I5 3.80 -0.69 2.70; Si(s) -0.13 0.04 0.25; Rh(s) 3.86 -0.74 -0.50"}}, "run_times": ["a search for a fragment's poses with the learned potential PET-MAD (100 atoms): 235 s on 16 vCPUs (Intel Xeon).", "a search for a step's saddles with the learned potential PET-MAD (101 atoms): 2,523 s on 16 vCPUs (Intel Xeon).", "rev-vdW-DF2 search for a saddle and its ends in our DFT code, with the learned potential PET-MAD choosing the steps, 2 runs (101 atoms): 699 to 1,174 s each on 16 vCPUs (AMD EPYC, Intel Xeon).", "rev-vdW-DF2 relaxation of a slab in our DFT code (96 atoms): 34 s on 16 vCPUs (AMD EPYC).", "rev-vdW-DF2 single point on a slab in our DFT code, with a search for lower electronic states, 3 runs (96 to 101 atoms): 30 to 301 s each on 16 vCPUs (AMD EPYC).", "r²SCAN+rVV10 single point on a slab in our DFT code, with a search for lower electronic states, 2 runs (96 to 101 atoms): 138 to 642 s each on 16 vCPUs (AMD EPYC, Intel Xeon).", "optB88-vdW single point on a slab in our DFT code, with a search for lower electronic states, 2 runs (96 to 101 atoms): 26 to 99 s each on 16 vCPUs (AMD EPYC, Intel Xeon).", "RPBE single point on a slab in our DFT code, with a search for lower electronic states, 2 runs (96 to 101 atoms): 19 to 29 s each on 16 vCPUs (AMD EPYC).", "searches for saddles and their ends with a learned potential, and not DFT (101 atoms): 37 s on one shared H100.", "rev-vdW-DF2 force constants of an adsorbate by finite differences in our DFT code (101 atoms): 1,940 s on 16 vCPUs (Intel Xeon)."]}